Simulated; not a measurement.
{"formula": "MgFeF6", "space_group": "P-1", "property": "effective masses", "method": {"name": "r²SCAN+U without spin–orbit coupling or phonons, as the bare bands' conductivity masses, averaged over each edge's carriers at 300 K", "program": "The DFT code and BoltzTraP2 26.3.1"}, "notes": ["A carrier's mass is the harmonic mean over directions.", "The distance to the next band is the least at one k-point, among the states within 0.1 eV of the edge.", "The moments are held in their order, which a real crystal may have lost at 300 K. Another order, even of nearly the same energy, can halve or double a heavy mass.", "Values are capped at 50 mₑ. A heavier mass is only rough, and the interpolation's noise can make it far too light.", "These masses can depend strongly on the U, and with the same U two codes differed by a quarter in one of our tests. Real carriers in such a crystal may hop as small polarons, which are left out.", "The remaining notes are on the crystal's structure and ground state.", "In our tests on five chlorides and bromides, the gap in r²SCAN with a U was up to 1.5 eV too narrow. We have tested no fluoride, whose gap may be several eV too narrow.", "r²SCAN+U can choose the wrong magnetic order, or give one to a crystal that really has none.", "With a U, an order of the d orbitals can distort a crystal far more than it really does."], "caution": "Some of these results are doubtful; see the notes after them.", "values": {"electron_mass_mₑ": 11, "electron_masses_by_direction_mₑ": {"along [10−1]": 5.4, "at 6° from b": 15, "at 6° from [1−11]": "over 50"}, "electron_density_of_states_mass_mₑ": 9.2, "effective_density_of_conduction_states_at_300_K_per_cm3": 7e+20, "distance_to_the_next_conduction_band_of_its_spin_eV": 1.82, "hole_mass_mₑ": 23, "hole_masses_by_direction_mₑ": {"at 7° from [1−11]": 9.9, "at 11° from [10−1]": 35, "at 5° from b": "over 50"}, "hole_density_of_states_mass_mₑ": 18, "effective_density_of_valence_states_at_300_K_per_cm3": 1.9e+21, "distance_to_the_next_valence_band_of_its_spin_eV": 0.57}, "structure": {"cell": {"a": 4.94, "b": 4.984, "c": 5.225, "alpha": 63.48, "beta": 62.36, "gamma": 61.61}, "sites": [["Mg", "1a", 0, 0, 0], ["Fe", "1h", 0.5, 0.5, 0.5], ["F", "2i", 0.1473, 0.3828, 0.7374], ["F", "2i", 0.2539, 0.862, 0.2518], ["F", "2i", 0.3889, 0.7343, 0.7356]], "relaxed_in": "r²SCAN+U (U = 2.5 eV on Fe)", "starting_structure": "a calculated one from the Materials Project"}, "ground_state": {"method": "r²SCAN+U", "program": "dft", "energy_above_hull_meV_per_atom": 23, "magnetic_order": "antiferromagnetic"}, "notes_on_the_results": {"notes": ["Electrons: 5.36 mₑ along [10−1], 14.8 at 6° from b and 85 at 6° from [1−11], with a harmonic mean of 11.3. Their density-of-states mass, with all bands and valleys, is 9.24 mₑ. At the edge's own wavevector, the next band of its spin lies 1.97 eV higher. Among the states within 0.1 eV of the edge, that vertical distance falls to about 1.82 eV.", "Holes: 9.87 mₑ at 7° from [1−11], 34.7 at 11° from [10−1] and 450 at 5° from b, with a harmonic mean of 22.7. Their density-of-states mass, with all bands and valleys, is 17.9 mₑ. At the edge's own wavevector, the next band of its spin lies 0.79 eV lower. Among the states within 0.1 eV of the edge, that vertical distance falls to about 0.57 eV.", "The gap of these bands, 0.72 eV, is well under HSE06's, 2.24, but HSE06 can overstate the gaps of such compounds, so either may be the nearer.", "The magnetic cell is twice as large as the crystal's primitive cell. That folds the bands, so the next band can be the same one, brought from another wavevector.", "The remaining notes are on the crystal's structure and ground state.", "The crystal's relaxation began in space group R-3 with 8 atoms in the primitive cell, and didn't keep that symmetry."], "on_the_method": {"known_error": "We have no test on magnets or on bands as narrow as its electrons' and holes', whose masses depend strongly on the functional and the U, and whose real carriers often hop as small polarons."}}, "run_times": {"this_property": ["r²SCAN+U single point with band energies, 4 runs (16 atoms, 224 k-points, spin-polarised): from 27 s to 51 s (both of those: bands at 320 k-points) on 16 vCPUs (AMD EPYC), summing to 2.5 min.", "BoltzTraP2, band interpolation and Boltzmann transport (16 atoms, 4 bands, 367 irreducible k-points): 4 s on 4 vCPUs (AMD EPYC).", "Together these used 40 vCPU-minutes."]}}